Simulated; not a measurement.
{"formula": "C2H4Cl2Pt", "space_group": "P-1", "property": "electronic permittivity and Born charges", "method": {"name": "HSE06 perturbation theory, with the ions held, on the structure from r²SCAN+rVV10", "program": "dft", "known_error": "In our tests of HSE06 on 19 crystals without moments, the electronic permittivity was typically 2% from the measured one, and at worst 35% too low, but no tested crystal was molecular or hydrogen-bonded."}, "notes": ["The indices and the reflectance, at normal incidence, hold well below the gap and above the vibrations, and the polarisability is by Clausius and Mossotti's relation. A single permittivity is a mean over directions, and the single index and the reflectance follow from the mean electronic permittivity. The principal indices are listed lowest first, and the birefringence is their spread.", "Tensors have x along a and y in the plane of a and b, and a Born tensor is that of the atom at its site's listed position, with a row for each direction of the field. An element's sites are numbered in the structure's order.", "The structure's stability wasn't tested in HSE06.", "The values leave out spin–orbit coupling.", "The remaining notes are on the crystal's structure and ground state.", "In a crystal of molecules, the gap in r²SCAN+rVV10 was typically 35 to 45% narrower than by G₀W₀ in our tests.", "With spin–orbit coupling a gap in r²SCAN+rVV10 is usually too narrow, so it needn't be nearer the real one than the gap without."], "caution": "The crystal's structure or ground state is in some doubt; see the notes after the results.", "structure": {"cell": {"a": 6.543, "b": 10.032, "c": 11.933, "alpha": 87.57, "beta": 74.97, "gamma": 72.42}, "sites": [["Pt", "2i", 0.0029, 0.1726, 0.4887], ["Pt", "2i", 0.2607, 0.0486, 0.1592], ["Pt", "2i", 0.3213, 0.6981, 0.1895], ["C", "2i", -0.0138, 0.2326, 0.188], ["C", "2i", 0.0552, 0.1925, 0.0698], ["C", "2i", 0.1946, 0.2821, 0.5414], ["C", "2i", 0.2577, 0.265, 0.4201], ["C", "2i", 0.3949, 0.4751, 0.8763], ["C", "2i", 0.4501, 0.4721, 0.7546], ["H", "2i", 0.0328, 0.8633, 0.9665], ["H", "2i", 0.0339, 0.316, 0.2188], ["H", "2i", 0.0841, 0.3808, 0.583], ["H", "2i", 0.1564, 0.7913, 0.7557], ["H", "2i", 0.1573, 0.2439, 0.0083], ["H", "2i", 0.1953, 0.3508, 0.3674], ["H", "2i", 0.2619, 0.4359, 0.9251], ["H", "2i", 0.2928, 0.2137, 0.5937], ["H", "2i", 0.3618, 0.4303, 0.7067], ["H", "2i", 0.4056, 0.1837, 0.3757], ["H", "2i", 0.4407, 0.5473, 0.9229], ["H", "2i", 0.4604, 0.4595, 0.2929], ["Cl", "2i", 0.0256, 0.9085, 0.1999], ["Cl", "2i", 0.0994, 0.5664, 0.1761], ["Cl", "2i", 0.2537, 0.9543, 0.5038], ["Cl", "2i", 0.2585, 0.6236, 0.5245], ["Cl", "2i", 0.47, 0.1531, 0.7988], ["Cl", "2i", 0.4911, 0.8272, 0.8823]], "relaxed_in": "r²SCAN+rVV10", "starting_structure": "a measured one from the Crystallography Open Database"}, "values": {"electronic_permittivity": 3.26, "refractive_index": 1.8, "principal_refractive_indices": [1.654, 1.817, 1.932], "birefringence": 0.278, "reflectance_below_the_gap": 0.082, "electronic_polarisability_Å3_per_formula_unit": 12.3, "electronic_permittivity_tensor": [[3.32, 0.08, -0.05], [0.08, 3.71, -0.09], [-0.05, -0.09, 2.75]], "born_charges_e": [{"site": "Pt1", "mean": 0.66, "tensor": [[0.25, -0.35, -0.01], [-0.2, 1.6, -0.1], [0.02, -0.11, 0.14]]}, {"site": "Pt2", "mean": 0.63, "tensor": [[0.76, 0.69, -0.35], [0.63, 0.95, -0.34], [-0.27, -0.2, 0.19]]}, {"site": "Pt3", "mean": 0.64, "tensor": [[0.82, 0.77, -0.03], [0.8, 1.0, 0.08], [-0.02, -0.04, 0.11]]}, {"site": "C1", "mean": 0.18, "tensor": [[0.21, -0.14, 0.1], [-0.14, 0.36, -0.09], [-0.22, 0.21, -0.04]]}, {"site": "C2", "mean": 0.19, "tensor": [[0.27, -0.07, -0.02], [-0.01, 0.22, 0.05], [0.2, -0.33, 0.07]]}, {"site": "C3", "mean": 0.19, "tensor": [[0.38, 0.07, -0.02], [0.07, 0.25, -0.04], [0.31, 0.13, -0.04]]}, {"site": "C4", "mean": 0.19, "tensor": [[0.31, 0.14, 0.02], [-0.02, 0.26, -0.04], [-0.3, -0.19, 0]]}, {"site": "C5", "mean": 0.19, "tensor": [[0.22, -0.09, 0.06], [-0.04, 0.38, -0.1], [-0.2, 0.32, -0.03]]}, {"site": "C6", "mean": 0.23, "tensor": [[0.25, -0.11, -0.02], [-0.13, 0.37, 0.07], [0.21, -0.29, 0.08]]}, {"site": "H1", "mean": 0.09, "tensor": [[0.14, -0.04, 0], [-0.01, -0.01, -0.03], [-0.05, 0.06, 0.14]]}, {"site": "H2", "mean": 0.12, "tensor": [[0.04, 0.08, -0.03], [0.04, 0.17, -0.06], [-0.01, -0.09, 0.14]]}, {"site": "H3", "mean": 0.11, "tensor": [[0.03, 0.06, -0.07], [0.06, 0.12, -0.05], [-0.04, -0.06, 0.17]]}, {"site": "H4", "mean": 0.08, "tensor": [[0.1, -0.03, 0.1], [0, 0.03, 0], [0.12, 0, 0.12]]}, {"site": "H5", "mean": 0.09, "tensor": [[0.07, -0.03, -0.05], [-0.03, 0.07, 0.05], [-0.01, 0.07, 0.12]]}, {"site": "H6", "mean": 0.08, "tensor": [[0.02, 0.04, 0.02], [0.06, 0.11, 0.03], [0.02, 0.08, 0.11]]}, {"site": "H7", "mean": 0.09, "tensor": [[0.1, -0.02, 0.1], [0, 0.04, 0.03], [0.1, -0.04, 0.12]]}, {"site": "H8", "mean": 0.09, "tensor": [[0.16, -0.04, -0.04], [-0.03, -0.01, 0.03], [-0.07, 0.02, 0.13]]}, {"site": "H9", "mean": 0.1, "tensor": [[0.12, -0.04, -0.04], [-0.01, 0.06, -0.04], [-0.07, -0.01, 0.13]]}, {"site": "H10", "mean": 0.08, "tensor": [[0.11, -0.02, 0.11], [0, -0.01, 0], [0.11, -0.01, 0.15]]}, {"site": "H11", "mean": 0.08, "tensor": [[0.02, 0.04, 0], [-0.01, 0.1, -0.01], [0, -0.09, 0.13]]}, {"site": "H12", "mean": 0.09, "tensor": [[0.05, 0.02, -0.01], [-0.02, 0.09, 0.03], [0.01, 0.07, 0.13]]}, {"site": "Cl1", "mean": -0.67, "tensor": [[-0.62, -0.09, 0.18], [0.07, -1.17, 0.08], [0.13, 0.14, -0.21]]}, {"site": "Cl2", "mean": -0.75, "tensor": [[-0.96, -0.45, -0.05], [-0.6, -0.81, -0.04], [-0.04, 0.04, -0.48]]}, {"site": "Cl3", "mean": -0.71, "tensor": [[-0.81, -0.12, 0.01], [-0.3, -1.18, 0.09], [0.02, 0.07, -0.15]]}, {"site": "Cl4", "mean": -0.7, "tensor": [[-0.45, 0.24, -0.04], [0.37, -1.18, 0.14], [-0.05, 0.07, -0.47]]}, {"site": "Cl5", "mean": -0.66, "tensor": [[-0.66, -0.08, -0.12], [-0.02, -1.14, 0.15], [-0.1, 0.13, -0.17]]}, {"site": "Cl6", "mean": -0.73, "tensor": [[-0.92, -0.41, 0.21], [-0.55, -0.68, 0.12], [0.21, 0.05, -0.59]]}]}, "ground_state": {"method": "r²SCAN+rVV10", "program": "dft", "energy_above_hull_meV_per_atom": 76, "magnetic_order": "none"}, "notes_on_the_results": {"notes": ["The remaining notes are on the crystal's structure and ground state.", "Its volume ends 5% smaller than in the measured structure from which it began. The calculation leaves out thermal and zero-point expansion.", "The ground state's band edges weren't searched for again with spin–orbit coupling, so its gap with that may be too wide."]}, "run_times": {"this_property": ["HSE06 single point (54 atoms, 12 k-points): 4.8 min on 16 vCPUs (Intel Xeon).", "HSE06 DFPT permittivity and Born charges with their ground state (54 atoms, 12 k-points): 3.1 h on 16 vCPUs (AMD EPYC).", "Together these used 50 vCPU-hours."]}}